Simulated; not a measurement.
{"formula": "AgZnVO4", "space_group": "I-4", "property": "Seebeck coefficient against doping and temperature", "of": {"carriers": "holes"}, "method": {"name": "Boltzmann equation at a constant relaxation time, on HSE06's bands with spin–orbit coupling, as our own script fitted them to its levels and r²SCAN's", "program": "The DFT code and BoltzTraP2 26.3.1", "known_error": "In our only tests with gaps over 1 eV in r²SCAN, on three oxides and TiCoSb, whose gaps reach 2.2 eV, it fell short of all 14 measured coefficients, typically by a third."}, "notes": ["BoltzTraP2 interpolated the bands from 238 k-points that symmetry leaves distinct, and misses further points near the edges by about 2 meV.", "Each mass is that of one parabolic band with as many holes and the same conductivity or Seebeck coefficient.", "The values without an axis are for grains of all orientations side by side.", "While one sign of carrier conducts, the coefficient depends on how the relaxation time changes with energy, and not on its length. The second set of values has scattering in proportion to the density of states, which in doped crystals missed measurements by more, nearly always falling short, and sometimes had the wrong sign.", "Doping only moves the Fermi level in the static crystal's bands, which is crude at 10²¹ per cm³. Phonon drag and polarons are left out, and whether the crystal can be so doped or so heated isn't calculated.", "The remaining notes are on the crystal's structure and ground state.", "r²SCAN puts Cu's and Ag's filled d levels too high, so such a compound's gap is typically 0.8 to 1.5 eV too narrow, and can close."], "caution": "Some of these results are doubtful; see the notes after them.", "values": {"net_doping_per_cm3": [1e+18, 1e+19, 1e+20, 1e+21], "seebeck_coefficient_microvolt_per_K": {"300 K": [834, 635, 437, 239], "600 K": [871, 673, 474, 274], "900 K": [885, 687, 488, 288]}, "seebeck_coefficient_with_scattering_by_density_of_states_microvolt_per_K": {"300 K": [839, 641, 443, 251], "600 K": [917, 719, 521, 322], "900 K": [929, 731, 532, 332]}, "seebeck_coefficient_by_axis_microvolt_per_K": {"a": {"300 K": [833, 634, 436, 237], "600 K": [869, 671, 472, 272], "900 K": [884, 685, 487, 286]}, "c": {"300 K": [835, 637, 438, 241], "600 K": [874, 676, 478, 277], "900 K": [887, 689, 490, 290]}}, "conductivity_over_relaxation_time_1e18_per_ohm_m_s": {"300 K": [0.0041, 0.041, 0.41, 4.1], "600 K": [0.004, 0.04, 0.4, 4.0], "900 K": [0.0038, 0.038, 0.38, 3.7]}, "conductivity_over_relaxation_time_by_axis_1e18_per_ohm_m_s": {"a": {"300 K": [0.0039, 0.039, 0.39, 4.0], "600 K": [0.0038, 0.038, 0.38, 3.7], "900 K": [0.0035, 0.035, 0.35, 3.5]}, "c": {"300 K": [0.0045, 0.045, 0.45, 4.5], "600 K": [0.0044, 0.044, 0.44, 4.4], "900 K": [0.0043, 0.043, 0.43, 4.2]}}, "fermi_level_below_the_valence_band_top_eV": {"300 K": [-0.19, -0.13, -0.07, -0.01], "600 K": [-0.42, -0.31, -0.19, -0.06], "900 K": [-0.67, -0.49, -0.31, -0.12]}, "conductivity_mass_in_electron_masses": {"300 K": [6.8, 6.8, 6.8, 6.8], "600 K": [7.1, 7.1, 7.1, 7.1], "900 K": [7.5, 7.5, 7.5, 7.5]}, "seebeck_mass_in_electron_masses": {"300 K": [14, 14, 14, 13], "600 K": [9.3, 9.3, 9.3, 8.9], "900 K": [6.9, 6.9, 6.9, 6.6]}, "highest_power_factor_over_relaxation_time_1e10_W_per_m_K2_s": {"300 K": 24, "600 K": 30, "900 K": 31}, "doping_at_that_power_factor_per_cm3": {"300 K": 1e+21, "600 K": 1e+21, "900 K": 1e+21}, "seebeck_coefficient_at_that_power_factor_microvolt_per_K": {"300 K": 239, "600 K": 274, "900 K": 288}, "gap_of_these_bands_eV": 3.7}, "structure": {"cell": {"a": 5.113, "c": 8.162}, "sites": [["Ag", "2a", 0, 0, 0], ["Zn", "2b", 0, 0, 0.5], ["V", "2c", 0, 0.5, 0.25], ["O", "8g", 0.1582, 0.2746, 0.3704]], "relaxed_in": "r²SCAN", "starting_structure": "a calculated one from the Alexandria database"}, "ground_state": {"method": "r²SCAN", "program": "dft", "energy_above_hull_meV_per_atom": 19, "magnetic_order": "none"}, "notes_on_the_results": {"notes": ["The holes are so heavy that they may hop rather than move in bands, which the calculation assumes.", "The bands are r²SCAN's, corrected by a fit to HSE06's own levels at 52 k-points. Near the edges the fit misses a point that is left out of it by about 2 meV, on average.", "The bands have a gap of 3.70 eV, against a gap of 2.42 eV in r²SCAN with spin–orbit coupling.", "Within 0.3 eV of their top, the valence bands have maxima at the zone-boundary point k = (0.5, 0.5, 0.5) (one valley, in one spin–orbit branch) and at the zone-boundary point k = (0.5, 0.5, 0) (2 valleys, in one spin–orbit branch, 0.04 eV lower). Here k is in the reciprocal axes of the conventional cell. Valleys with a barrier of under 15 meV between them count as one. Where the coupling parts the spins, a valley that is named for a point may lie beside it.", "The highest power factor is sought among the dopings of 10¹⁷ to 10²¹ per cm³ that give the coefficient the carriers' own sign, and leave the Fermi level within 0.5 eV of the gap. At 300, 600 and 900 K it is still rising at one of those limits."]}, "run_times": {"this_property": ["r²SCAN+SOC single point with band energies, 3 runs (7 atoms, 5×5×5 k-mesh): from 13 s (bands at 61 k-points) to 23 s (bands at 140 k-points) on 16 vCPUs (Intel Xeon), summing to 53 s.", "r²SCAN+SOC single point with band energies (7 atoms, 5×5×5 k-mesh, bands at 14 k-points): 21 s on 4 vCPUs (Intel Xeon).", "Gaussian-process model of a hybrid's correction to the bands, 3 runs: 1 to 2 s each on 4 vCPUs (Intel Xeon), summing to 5 s.", "HSE06+SOC single point with band energies, 2 runs (7 atoms, 4×4×4 k-mesh, light settings): 40 s (bands at 17 k-points) and 88 s (bands at 21 k-points) on 16 vCPUs.", "BoltzTraP2, band interpolation and Boltzmann transport (7 atoms, 14 bands, 238 irreducible k-points): 9 s on 4 vCPUs (Intel Xeon).", "BoltzTraP2, band interpolation and search for valleys (7 atoms, 14 bands, 238 irreducible k-points): 3 s on 4 vCPUs (Intel Xeon).", "Together these used 51 vCPU-minutes."]}}